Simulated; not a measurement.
{"defect": "a dangling bond on Si, backed by two Si and one O", "passivant": "Sb in place of the Si", "place": "0.6 Å into the Si from interface 2, the lower (001) face of Si under Al₂O₃", "stack": "Al₂O₃ on Si(001)", "series": ["one dangling bond's passivants (at H120, a dangling bond on Si, backed by two Si and one O) in a stack of Al₂O₃ on Si(001), by the passivant", "Sb in place of the Si on the dangling bonds in a stack of Al₂O₃ on Si(001)"], "model": "The clean cell has 255 atoms and is 10.9 × 10.9 Å in the plane. It repeats 17 Å of Si and 15 Å of amorphous Al₂O₃, with no vacuum. The cell is a periodic stack of 17 Å of Si(001), at its own r²SCAN lattice in the plane, and 15 Å of amorphous Al₂O₃, of about 3.2 g/cm³. The channel's two faces have 24 Si–O and 4 Si–H bonds, and 2 Si–Si between their own atoms. The film has just enough oxygen to close every shell. The learned potentials NEP89 and PET-MAD melted the film and cooled it over about 110 ps, with restraints that kept the faces' chosen bonds, the layers and a small dipole, and kept it from crystallising. It was chosen from several such quenches for a clean gap and a weak field in the channel, in r²SCAN. r²SCAN made and undid 12 defects in it, to let it settle, and relaxed its atoms and its period. A real interface has many local structures, and this is only one model. The disorder of so small a cell leaves a built-in field of about 0.7 V/nm in the film, in HSE06, which shifts its levels with depth.", "method": "Plane-wave PAW DFT in our DFT code, with waves that fade out about a cutoff of 510 eV and end at 561, the one k-point (¼, ¼, ¼) and 0.01 eV of Gaussian smearing. The meta-GGA r²SCAN and the screened hybrid HSE06 each relaxed all the atoms, at a fixed lattice. The learned potential PET-MAD, which knows no charge, relaxed 11 starts of the bare defect and 14 with the passivant, and proposed their forms. Rough neutral single points, and then the relaxed states' orbitals, suggested which charges could be stable with the Fermi level between about -1.6 and 2.0 eV on HSE06's scale below. No charge past ±4 was tried, nor past ±2 in a cell that differs from the clean one only by an O atom or an added H. r²SCAN relaxed the likeliest forms, and any that were built by rule, with the charge +1, 0 or −1 when bare and +2, 0, −1, −2 or −4 with the passivant. HSE06 relaxed the lowest of them, and further starts. Each charge's lowest state was then solved again with a free spin and a search for lower electronic states. A charge counts only if it stays at the defect, and its periodic images are removed by this study's own solution of Komsa and Pasquarello's model for layered dielectrics. The single points are only of the charges that HSE06 holds. So small a cell can't show a shallow level. A layer's band edges are calculated apart, in the same functional on a k-mesh, and lined up by the potential at its inner atoms. They are the bulk material's, and lack a thin layer's confinement, though a monolayer's are those of the lone sheet. A crystal's have r²SCAN's shift from spin–orbit coupling, which nothing else has, and a glass's lie in the tails of its bands. No energy has vibrations or temperature.", "known_errors": "Against 10 measured activation energies of H₂'s reaction with dangling bonds and of the H's loss, with zero-point terms, HSE06 was 0.35 eV off on average (16% of their size). That missed our marks, but beat predicting no change between like cases. The others' mean misses were: HISS 0.36 eV (17%), r²SCAN 0.39 eV (18%). At the Si and Ge of a channel, its barriers counted from H₂ in the gas were on average 0.33 eV too low (21%), and its energies to free an H atom 0.48 eV too high (18%). Some of the measured barriers count from H₂ dissolved in the oxide, which could move that first error by 0.1 eV (6%) either way. Those are all in Si, SiGe, SiC or SiO₂, and no other material's, passivant's or step's energy was checked. r²SCAN's anharmonic X–H stretches were on average 2.6% from 12 measured ones, some of them on free surfaces. That failed our check, as it did no better between like cases than predicting no change. Against 10 measured levels of dangling bonds at Si and SiC under SiO₂, HSE06 was 0.58 eV off on average (28% of the gap). That failed our check, as it did no better between like cases than predicting no change. On Si its +1/0 levels were on average 0.31 eV too low (28%), and its 0/−1 levels 0.13 eV too high (12%). On SiC those of a C adatom over a second-layer C, which may not be the measured centre, were 2.01 eV too high (62%). Against 46 measured levels of main-group defects in bulk crystals, placed in the middle of such stacks' channels, HSE06 gave a value for 43, and was 0.13 eV off on average (7% of the gap). That missed our marks, but beat predicting no change between like cases. Against 24 measured levels of transition metals placed likewise, HSE06 was 0.18 eV off on average (13% of the gap). That passed our check. Against 9 measured levels in insulators, which are less surely assigned, HSE06 gave a value for 7, and was 0.54 eV off on average (8% of the insulator's calculated gap), mostly too low. That missed our marks, but beat predicting no change between like cases. Against 36 measured valence offsets at insulators, HSE06 was 0.73 eV off on average (36% of their size), mostly too low. That missed our marks, but beat predicting no change between like cases. HSE06's isotropic hyperfine couplings were a median of 22% from 9 measured ones. That missed our marks, but beat predicting no change between like cases. This stack's HSE06 barrier for holes from Si into amorphous Al₂O₃, as a mean over its interfaces, is 0.44 eV (14%) under the median of 4 laboratories' measurements, which span 0.8 eV. This stack's HSE06 barrier for electrons from the valence edge of Si into amorphous Al₂O₃, as a mean over its interfaces, is 0.74 eV (22%) under the median of 2 laboratories' measurements. A 4×4 k-mesh moved r²SCAN's formation energies of seven defects by up to 0.03 eV (about 1%) in a stack on Si that is 12 Å wide, and a Si vacancy's by 0.18 eV (about 5%) in one of 11 Å. The search for forms had one round unless the method says two, and it can miss a lower one, above all in a glass. After one round, a harder search put some charge over 0.1 eV lower in r²SCAN in 18 of 70 random defects, by 0.55 eV on average (19% of those formation energies) and up to 1.3. After two, a third round did so in 8 of 50 others, by 0.47 eV on average (23% of those formation energies) and up to 1.0. A state with fewer than two unpaired electrons had our DFT code's light search for lower electronic states, and its standard one lowered none of 180 such states. In 139 defects, VASP's r²SCAN levels on the same structures differed by 0.02 eV on average (0.8% of the first layer's HSE06 gap). In 73 cases drawn at random, a wider search from another seed found a passivated form over 0.1 eV lower in r²SCAN for 21, by up to 3.44 eV (74% of its binding energy). In 69 cases, VASP's r²SCAN binding energy on the same structures differed by 0.03 eV on average (0.5%).", "notes": ["Bare: In charge 0 the atoms ended in different forms in HSE06 and r²SCAN, so part of their difference is one of structure."], "conventions": "Edges, levels and orbitals count from each functional's own valence edge of Si, where that layer comes nearest to the bare defect. A built-in field makes that edge vary with depth, which moves any energy that changes the charge. A binding energy is what it takes to remove the passivant, and a reaction energy is negative where passivation gives energy off. A solid element has its r²SCAN structure, a dense k-mesh, and no spin unless it's Cr, Mn, Fe, Co or Ni. An energy at an edge or at mid-gap has the Fermi level there in Si, and each defect in its lowest held charge. Atoms keep their numbers in the clean stack, added ones follow those, and z runs across the layers. Each near atom is at its periodic image nearest the defect, so a bond may cross the cell's edge. An IAO charge is an atom's charge in our DFT code's intrinsic atomic orbitals.", "band_edges_eV": {"HSE06": {"Si": {"valence": 0.0, "conduction": 1.13}, "amorphous Al₂O₃": {"valence": -3.43, "conduction": 2.01}}, "HISS": {"Si": {"valence": 0.0, "conduction": 1.41}, "amorphous Al₂O₃": {"valence": -3.88, "conduction": 2.63}}, "TASK": {"Si": {"valence": 0.0, "conduction": 1.0}, "amorphous Al₂O₃": {"valence": -3.11, "conduction": 3.01}}, "r²SCAN": {"Si": {"valence": 0.0, "conduction": 0.76}, "amorphous Al₂O₃": {"valence": -2.83, "conduction": 1.54}}, "G₀W₀ from HSE06, in the bulk crystal, on HSE06's scale, with no like correction to the defect's levels": {"known_error": "G₀W₀'s edges aren't shown to be better than the hybrids'. It has no vertex terms or vibrations, its gap of Si is 1.41 eV, or 26% over the 1.12 measured at room temperature, and a start from r²SCAN made seven crystals' gaps 6 to 15% narrower.", "Si": {"valence": -0.55, "conduction": 0.86}}}, "reaction_energy_at_mid-gap_eV": {"exchanging atoms with rhombohedral Sb and Si": {"HSE06": -0.58, "HISS": -0.61, "r²SCAN": -0.69}}, "effect on the gap of Si": {"bare, it has a deep level in the gap; with the passivant, it has a deep level in the gap": ["HSE06", "HISS", "TASK"], "bare, it has a deep level in the gap; with the passivant, it has the charge −1 across the gap, as a fixed charge or an ionised acceptor": ["r²SCAN"]}, "lowest_held_charges_as_the_Fermi_level_rises_through_that_gap": {"bare": {"HSE06": ["+1", "0", "−1"], "HISS": ["+1", "0", "−1"], "TASK": ["+1", "0", "−1"], "r²SCAN": ["0", "−1"]}, "passivated": {"HISS": ["0", "−1", "−2"], "TASK": ["−1", "−2"], "r²SCAN": ["−1"]}}, "charge_transition_levels_eV": {"bare": {"+1/0": {"HSE06": 0.31, "HISS": 0.41, "TASK": 0.02, "r²SCAN": 0.0}}, "passivated": {"0/−1": {"r²SCAN": -0.06}, "−1/−2": {"TASK": 0.94}}}, "agreement_of_the_functionals": {"all_give_the_reaction_with_the_elements_one_sign": true}, "bare_at_mid-gap_in_HSE06": [{"charge": "−1", "net_spin_moment_mu_B": 0, "atoms": [{"atom": "Si2", "bonds_angstrom": {"O116": 1.956, "Si10": 2.356, "Si9": 2.423}, "bond_angles_degrees": [99.6, 102.7, 105.2], "iao_charge": 0.13, "iao_charge_in_the_clean_stack": 0.67}, {"atom": "Al132", "bonds_angstrom": {"O236": 1.829, "O164": 1.852, "O178": 1.899, "O198": 1.911, "O201": 1.945}, "iao_charge": 1.3, "iao_charge_in_the_clean_stack": 1.29}, {"atom": "O186", "bonds_angstrom": {"Al212": 1.76, "Al174": 1.781, "Al168": 2.15}, "bond_angles_degrees": [87.3, 110.5, 162.2], "iao_charge": -0.9, "iao_charge_in_the_clean_stack": -0.9}, {"atom": "O152", "bonds_angstrom": {"Al145": 1.751, "Al162": 1.832, "Al172": 1.845}, "bond_angles_degrees": [94.4, 109.8, 142.2], "iao_charge": -0.91, "iao_charge_in_the_clean_stack": -0.87}, {"atom": "Al253", "bonds_angstrom": {"O247": 1.76, "O165": 1.81, "O147": 1.823, "O116": 1.871}, "bond_angles_degrees": [91.1, 101.3, 113.8, 115.8, 115.8, 119.9], "iao_charge": 1.35, "iao_charge_in_the_clean_stack": 1.37}, {"atom": "O227", "bonds_angstrom": {"Al181": 1.768, "Al226": 1.775, "Al162": 1.941}, "bond_angles_degrees": [105.8, 115.3, 135.6], "iao_charge": -0.9, "iao_charge_in_the_clean_stack": -0.88}], "new_bonds_angstrom": {"O116–Al253": 1.87}, "broken_bonds_angstrom": {"Al132–O186": 2.41, "O152–Al253": 2.95, "O227–Al253": 3.24}, "largest_move_of_a_host_atom_angstrom": {"within 5 Å": 1.01, "beyond": 0.24}, "localised_orbitals": [{"eV": -0.06, "spin": "both", "filling": 1.0, "share_on_the_near_atoms": 0.75, "largest_shares": {"Si2": 0.41, "Si10": 0.1, "Si9": 0.06}}], "included_correction_for_periodic_images_eV": -0.04}], "passivated_in_HSE06": [{"charge": "0", "net_spin_moment_mu_B": 0, "atoms": [{"atom": "Sb256", "bonds_angstrom": {"O116": 2.231, "Si10": 2.536, "Si9": 2.59}, "bond_angles_degrees": [97.8, 102.0, 102.5], "iao_charge": 0.56}, {"atom": "O152", "bonds_angstrom": {"Al145": 1.741, "Al162": 1.838, "Al172": 1.855}, "bond_angles_degrees": [94.3, 109.4, 140.8], "iao_charge": -0.91, "iao_charge_in_the_clean_stack": -0.87}, {"atom": "Al253", "bonds_angstrom": {"O247": 1.744, "O165": 1.799, "O147": 1.843, "O116": 1.869}, "bond_angles_degrees": [89.2, 103.4, 113.2, 113.4, 118.4, 119.4], "iao_charge": 1.35, "iao_charge_in_the_clean_stack": 1.37}, {"atom": "O227", "bonds_angstrom": {"Al181": 1.767, "Al226": 1.771, "Al162": 1.952}, "bond_angles_degrees": [106.0, 115.8, 135.8], "iao_charge": -0.9, "iao_charge_in_the_clean_stack": -0.88}], "new_bonds_angstrom": {"Si9–Sb256": 2.59, "Si10–Sb256": 2.54, "O116–Al253": 1.87, "O116–Sb256": 2.23}, "broken_bonds_angstrom": {"O152–Al253": 2.92, "O227–Al253": 3.18}, "largest_move_of_a_host_atom_angstrom": {"within 5 Å": 0.96, "beyond": 0.2}, "localised_orbitals": [{"eV": 1.06, "spin": "both", "filling": 0.0, "share_on_the_near_atoms": 0.58, "largest_shares": {"Sb256": 0.27, "O116": 0.08, "Si9": 0.04}}], "included_correction_for_periodic_images_eV": -0.11}, {"charge": "−1", "net_spin_moment_mu_B": 1, "atoms": [{"atom": "Sb256", "bonds_angstrom": {"Si10": 2.543, "Si9": 2.557}, "bond_angles_degrees": [99.2], "iao_charge": 0.16}, {"atom": "Al132", "bonds_angstrom": {"O236": 1.832, "O164": 1.854, "O178": 1.903, "O198": 1.907, "O201": 1.949}, "iao_charge": 1.3, "iao_charge_in_the_clean_stack": 1.29}, {"atom": "O186", "bonds_angstrom": {"Al212": 1.76, "Al174": 1.781, "Al168": 2.165}, "bond_angles_degrees": [86.9, 110.7, 162.4], "iao_charge": -0.9, "iao_charge_in_the_clean_stack": -0.9}, {"atom": "O152", "bonds_angstrom": {"Al145": 1.744, "Al162": 1.828, "Al172": 1.845}, "bond_angles_degrees": [94.3, 110.0, 142.9], "iao_charge": -0.91, "iao_charge_in_the_clean_stack": -0.87}, {"atom": "Al253", "bonds_angstrom": {"O116": 1.744, "O247": 1.771, "O165": 1.819, "O147": 1.859}, "bond_angles_degrees": [97.7, 102.7, 108.4, 114.6, 116.5, 117.6], "iao_charge": 1.36, "iao_charge_in_the_clean_stack": 1.37}, {"atom": "O227", "bonds_angstrom": {"Al181": 1.771, "Al226": 1.774, "Al162": 1.943}, "bond_angles_degrees": [105.7, 115.4, 135.8], "iao_charge": -0.9, "iao_charge_in_the_clean_stack": -0.88}], "new_bonds_angstrom": {"Si9–Sb256": 2.56, "Si10–Sb256": 2.54, "O116–Al253": 1.74}, "broken_bonds_angstrom": {"Al132–O186": 2.39, "O152–Al253": 3.04, "O227–Al253": 3.25}, "largest_move_of_a_host_atom_angstrom": {"within 5 Å": 1.08, "beyond": 0.39}, "hirshfeld_spins": {"Sb256": 0.6}, "hyperfine_couplings_MHz": [{"atom": "Sb256", "isotope": "Sb-121", "isotropic": -75.6, "principal_values": [-538.3, -525.2, 836.6]}, {"atom": "O147", "isotope": "O-17", "isotropic": -30.1, "principal_values": [-39.4, -25.4, -25.4]}, {"atom": "Si29", "isotope": "Si-29", "isotropic": -30.3, "principal_values": [-37.4, -27.0, -26.5]}, {"atom": "Si21", "isotope": "Si-29", "isotropic": -32.9, "principal_values": [-36.7, -32.1, -29.9]}], "localised_orbitals": [{"eV": -0.19, "spin": "up", "filling": 1.0, "share_on_the_near_atoms": 0.75, "largest_shares": {"Sb256": 0.45}}, {"eV": 1.18, "spin": "down", "filling": 0.0, "share_on_the_near_atoms": 0.63, "largest_shares": {"Sb256": 0.37}}], "included_correction_for_periodic_images_eV": -0.05, "near_atoms_angstrom": {"Sb256": [0.44, -0.57, 0.1], "Si10": [1.24, 1.37, 1.54], "O116": [-1.53, 1.83, -0.91], "Si9": [-1.46, -1.42, 1.58], "O147": [-1.33, -0.42, -2.41], "Al253": [-1.27, 1.43, -2.59], "O125": [2.57, 2.33, -1.28], "Si7": [2.22, 2.99, 0.13], "Si3": [-2.73, 2.54, -0.07], "Al145": [-0.28, -1.54, -3.38], "Al182": [-2.98, -1.12, -2.15], "Si21": [2.66, -0.07, 2.77], "Si20": [-0.22, 2.69, 2.82], "O165": [0.25, 2.07, -3.35], "O119": [-2.52, -2.77, -1.28], "Si1": [-3.09, -2.48, 0.26], "Si18": [-0.07, -2.81, 2.86], "O152": [-0.13, -0.42, -4.71], "O247": [-2.54, 2.2, -3.55], "Al172": [1.71, -0.34, -4.63], "Al226": [0.27, 2.4, -5.16], "O227": [-1.21, 1.68, -5.83], "Al162": [-0.7, -0.1, -6.42], "Al181": [-2.72, 2.48, -5.38], "O198": [-1.97, -1.24, -6.95], "Al132": [-2.67, -1.54, -8.7], "O201": [-3.2, -3.3, -8.06], "O178": [-0.93, -2.25, -9.0], "Al212": [-0.8, 1.45, -9.3], "O236": [-3.79, -0.1, -8.84], "O186": [-1.51, 0.03, -10.07], "Al174": [-0.29, -1.25, -10.28], "Al168": [-3.36, 1.15, -10.15], "O164": [-3.29, -2.33, -10.25]}}, {"charge": "−2", "net_spin_moment_mu_B": 0, "atoms": [{"atom": "Sb256", "bonds_angstrom": {"Si10": 2.542, "Si9": 2.547}, "bond_angles_degrees": [96.2], "iao_charge": -0.17}, {"atom": "Al132", "bonds_angstrom": {"O236": 1.832, "O164": 1.858, "O178": 1.898, "O198": 1.901, "O201": 1.943}, "iao_charge": 1.3, "iao_charge_in_the_clean_stack": 1.29}, {"atom": "O186", "bonds_angstrom": {"Al212": 1.76, "Al174": 1.781, "Al168": 2.156}, "bond_angles_degrees": [87.0, 110.8, 162.2], "iao_charge": -0.9, "iao_charge_in_the_clean_stack": -0.9}, {"atom": "O152", "bonds_angstrom": {"Al145": 1.756, "Al162": 1.824, "Al172": 1.835}, "bond_angles_degrees": [94.2, 110.6, 144.4], "iao_charge": -0.91, "iao_charge_in_the_clean_stack": -0.87}, {"atom": "Al253", "bonds_angstrom": {"O116": 1.731, "O247": 1.782, "O165": 1.826, "O147": 1.834}, "bond_angles_degrees": [100.8, 102.3, 107.4, 114.8, 115.0, 116.9], "iao_charge": 1.36, "iao_charge_in_the_clean_stack": 1.37}, {"atom": "O227", "bonds_angstrom": {"Al181": 1.773, "Al226": 1.777, "Al162": 1.938}, "bond_angles_degrees": [105.5, 115.3, 135.8], "iao_charge": -0.9, "iao_charge_in_the_clean_stack": -0.88}], "new_bonds_angstrom": {"Si9–Sb256": 2.55, "Si10–Sb256": 2.54, "O116–Al253": 1.73}, "broken_bonds_angstrom": {"Al132–O186": 2.41, "O152–Al253": 3.07, "O227–Al253": 3.27}, "largest_move_of_a_host_atom_angstrom": {"within 5 Å": 1.11, "beyond": 0.43}, "localised_orbitals": [{"eV": 0.89, "spin": "both", "filling": 1.0, "share_on_the_near_atoms": 0.73, "largest_shares": {"Sb256": 0.45}}], "included_correction_for_periodic_images_eV": 0.1}], "charges_tried_and_not_held_with_the_passivant": {"r²SCAN": {"+2": "a hole lay in the stack's own filled states, wholly or in part", "−4": "an electron lay in the stack's own empty states, wholly or in part"}}, "run_times": ["r²SCAN relaxation in our DFT code, 12 runs (254 to 255 atoms): 63 to 571 s each on 16 vCPUs (AMD EPYC, Intel Xeon).", "search of the defect's forms with the learned potential PET-MAD, 2 runs (254 atoms): 393 to 410 s each on 16 vCPUs (AMD EPYC).", "r²SCAN single point with a search for lower states in our DFT code, 4 runs (254 to 255 atoms): 123 to 376 s each on 16 vCPUs (AMD EPYC, Intel Xeon).", "r²SCAN rough single points on the proposed forms in our DFT code, 4 runs (254 atoms): 74 to 103 s each on 16 vCPUs (AMD EPYC, Intel Xeon).", "HSE06 relaxation in our DFT code (255 atoms): 289 s on 16 vCPUs (AMD EPYC).", "HSE06 single point with a search for lower states in our DFT code (255 atoms): 433 s on 32 vCPUs (AMD EPYC).", "HSE06 relaxation in our DFT code, 4 runs (254 atoms): 17 to 23 s each on one H200.", "HSE06 single point with a search for lower states in our DFT code, 3 runs (254 atoms): 29 to 40 s each on one H200.", "HISS single point with a search for lower states in our DFT code, 3 runs (254 atoms): 46 to 69 s each on one H200.", "HISS single point with a search for lower states in our DFT code (255 atoms): 512 s on 32 vCPUs (AMD EPYC).", "TASK single point with a search for lower states in our DFT code, 4 runs (254 to 255 atoms): 87 to 234 s each on 16 vCPUs (AMD EPYC, Intel Xeon).", "r²SCAN relaxation in our DFT code, 10 runs (254 to 255 atoms): 12 to 18 s each on one H100.", "r²SCAN single point with a search for lower states in our DFT code, 3 runs (254 atoms): 11 to 13 s each on one H100.", "HSE06 relaxation in our DFT code, 4 runs (254 atoms): 17 to 30 s each on one H100.", "HSE06 single point with a search for lower states in our DFT code, 3 runs (254 atoms): 33 to 36 s each on one H100.", "HISS single point with a search for lower states in our DFT code, 3 runs (254 atoms): 48 to 50 s each on one H100.", "TASK single point with a search for lower states in our DFT code, 3 runs (254 atoms): 12 to 13 s each on one H100."]}